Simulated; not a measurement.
{"formula": "LaUO2Cl2", "space_group": "P4mm", "property": "phonon spectrum", "method": {"name": "harmonic phonons by finite displacements in r²SCAN+U", "program": "The DFT code for the forces and phonopy 4.13 for the interpolation, with our own scripts for the force constants and sums", "known_error": "In our tests of r²SCAN on magnetic insulators, mostly with a U, the highest optical frequency at Γ, without any longitudinal shift, was typically 1% from the measured one and at worst 35% (17 crystals), and the entropy, which lacks the spins' part, up to 22% too low (4)."}, "notes": ["The force constants are from frozen waves at 7 distinct wavevectors, on a superlattice that is at least 11 Å across.", "The LO–TO splitting is from Born charges and ε∞ found by perturbation theory with PBEsol+U, on the crystal as relaxed in PBEsol+U, with a U of 4 eV on uranium, so the longitudinal modes and the highest frequency are less sure than the rest.", "The optical frequencies at Γ are without the shift of the longitudinal modes.", "The sums over the modes are given whether or not the crystal survives to each temperature, and leave out anharmonicity, thermal expansion and the spins' part.", "An instability between the calculated wavevectors could be missed, as could a weak one to a uniform strain.", "The Debye temperature is that of a Debye spectrum with the same mean frequency, and can lie far from the usual one, which rests on the sound waves.", "The dispersion's lines are in the reciprocal axes of the conventional cell, and run from Γ up to the wave that doubles the primitive cell. A point with * is interpolated, which is least sure for the lowest branches, and can make a real mode imaginary. At ζ = 0 the longitudinal modes have their shift for that direction.", "The vibrations are calculated without spin–orbit coupling, which can shift them with such heavy atoms.", "The remaining notes are on the crystal's structure and ground state.", "The ground state's moments on uranium are the spins alone, without the orbital moments that spin–orbit coupling brings. The real moments on uranium, and their order, may be quite different, or they may vanish.", "In our tests on UO₂, CeO₂ and CeF₃, the gap in r²SCAN+U was about 1 to 3 eV too narrow (against the measured gaps in Chen and Kaltsoyannis, J. Phys. Chem. C 126, 11426, 2022; Lukens et al., Chemical Science, 2023; and Itoh et al., Journal of Luminescence, 2009).", "With spin–orbit coupling a gap in r²SCAN+U is usually too narrow, so it needn't be nearer the real one than the gap without.", "r²SCAN+U can choose the wrong magnetic order, or give one to a crystal that really has none."], "structure": {"cell": {"a": 4.082, "c": 6.929}, "sites": [["La", "1a", 0, 0, 0], ["U", "1b", 0.5, 0.5, 0.3555], ["O", "2c", 0.5, 0, 0.18], ["Cl", "1a", 0, 0, 0.5461], ["Cl", "1b", 0.5, 0.5, 0.8105]], "relaxed_in": "r²SCAN+U (U = 1 eV on uranium)", "starting_structure": "a calculated one from the Open Quantum Materials Database"}, "values": {"has_imaginary_modes": false, "highest_frequency_cm-1": 531, "optical_frequencies_at_gamma_cm-1": [95, 95, 123, 123, 147, 172, 176, 176, 208, 273, 273, 327, 424, 424, 465], "highest_longitudinal_frequency_at_gamma_cm-1": 529, "frequencies_at_zone_boundary_cm-1": {"Z": [37, 37, 65, 93, 93, 121, 121, 141, 173, 173, 205, 223, 274, 274, 327, 424, 424, 531], "X": [70, 87, 92, 105, 127, 135, 145, 149, 154, 162, 187, 194, 340, 342, 352, 374, 439, 463], "R": [71, 78, 78, 106, 109, 122, 143, 148, 164, 178, 194, 196, 341, 342, 352, 374, 433, 459], "A": [96, 96, 104, 118, 118, 127, 132, 172, 182, 183, 183, 185, 185, 277, 302, 302, 509, 524], "M": [97, 97, 101, 112, 112, 124, 124, 176, 184, 184, 185, 187, 187, 277, 301, 301, 516, 529]}, "dispersion_cm-1": {"(ζ, 0, 0)": {"ζ = 0": [0, 0, 0, 95, 101, 123, 146, 147, 172, 176, 176, 208, 273, 327, 424, 424, 446, 465], "ζ = 1/8*": [23, 29, 39, 96, 113, 124, 140, 151, 168, 174, 177, 206, 281, 325, 413, 422, 447, 466], "ζ = 1/4*": [47, 53, 71, 99, 127, 130, 135, 150, 165, 168, 178, 202, 302, 324, 387, 412, 446, 466], "ζ = 3/8*": [67, 70, 92, 103, 126, 135, 140, 151, 159, 164, 183, 197, 330, 330, 360, 393, 441, 464], "ζ = 1/2": [70, 87, 92, 105, 127, 135, 145, 149, 154, 162, 187, 194, 340, 342, 352, 374, 439, 463]}, "(ζ, ζ, 0)": {"ζ = 0": [0, 0, 0, 95, 101, 123, 146, 147, 172, 176, 176, 208, 273, 327, 424, 424, 446, 465], "ζ = 1/8*": [23, 34, 61, 104, 110, 127, 140, 152, 166, 175, 177, 205, 268, 323, 406, 411, 460, 471], "ζ = 1/4*": [49, 66, 95, 106, 124, 132, 147, 149, 170, 172, 179, 201, 248, 314, 354, 369, 487, 494], "ζ = 3/8*": [77, 88, 101, 105, 117, 127, 166, 166, 174, 180, 182, 196, 201, 296, 305, 323, 509, 519], "ζ = 1/2": [97, 97, 101, 112, 112, 124, 124, 176, 184, 184, 185, 187, 187, 277, 301, 301, 516, 529]}, "(0, 0, ζ)": {"ζ = 0": [0, 0, 0, 95, 95, 123, 123, 162, 176, 176, 207, 214, 273, 273, 327, 424, 424, 529], "ζ = 1/8*": [13, 13, 22, 95, 95, 123, 123, 160, 176, 176, 206, 216, 273, 273, 327, 424, 424, 529], "ζ = 1/4*": [25, 25, 43, 94, 94, 122, 122, 152, 175, 175, 206, 219, 273, 273, 327, 424, 424, 530], "ζ = 3/8*": [34, 34, 59, 94, 94, 121, 121, 144, 174, 174, 205, 222, 273, 273, 327, 424, 424, 531], "ζ = 1/2": [37, 37, 65, 93, 93, 121, 121, 141, 173, 173, 205, 223, 274, 274, 327, 424, 424, 531]}}, "density_of_states": {"bin_width_cm-1": 40, "percent_of_modes": [1, 9, 16, 17, 22, 3, 2, 6, 7, 4, 3, 4, 5, 0]}, "mean_frequency_cm-1": 214, "mean_frequency_by_element_cm-1": {"La": 137, "U": 100, "O": 365, "Cl": 158}, "debye_temperature_of_the_mean_frequency_K": 410, "widest_gap_cm-1": 0, "zero_point_energy_meV_per_atom": 39.8, "vibrational_free_energy_meV_per_atom": {"50 K": 39, "100 K": 36, "200 K": 19, "298 K": -7, "600 K": -130, "1000 K": -352}, "vibrational_entropy_J_per_K_mol_atoms": {"50 K": 3.1, "100 K": 9.9, "200 K": 21.7, "298 K": 30.2, "600 K": 46.6, "1000 K": 59.1}, "isochoric_heat_capacity_J_per_K_mol_atoms": {"50 K": 6.3, "100 K": 13.6, "200 K": 20.0, "298 K": 22.3, "600 K": 24.2, "1000 K": 24.7}, "isochoric_specific_heat_at_298_K_J_per_g_K": 0.279, "mean_on_site_force_constant_N_per_m": {"La": 186, "U": 182, "O": 135, "Cl": 56}, "rms_displacement_along_one_axis_at_298_K_Å": {"La": 0.077, "U": 0.078, "O": 0.091, "Cl": 0.109}, "rms_displacement_along_one_axis_at_0_K_Å": {"La": 0.033, "U": 0.03, "O": 0.058, "Cl": 0.057}, "rms_displacement_by_axis_at_298_K_Å": {"La": {"c": 0.08, "perpendicular to c": 0.075}, "U": {"c": 0.076, "perpendicular to c": 0.078}, "O": {"c": 0.094, "perpendicular to c": 0.089}, "Cl": {"c": 0.098, "perpendicular to c": 0.114}}}, "ground_state": {"method": "r²SCAN+U", "program": "dft", "energy_above_hull_meV_per_atom": 0, "magnetic_order": "antiferromagnetic"}, "notes_on_the_results": {"notes": ["The zone's boundary is listed only where a wave doubles the cell. The softest mode there has 64% of its kinetic energy on U and 28% on La, and moves the atoms mostly perpendicular to c. U moves furthest.", "The spectrum has no gap wider than 6 cm⁻¹.", "The forces are those of its calculated antiferromagnetic order at 0 K."]}, "run_times": {"this_property": ["r²SCAN+U single point (12 atoms, 128 k-points, spin-polarised): 2.7 min on 4 vCPUs (Intel Xeon).", "r²SCAN+U single point, 44 runs (spin-polarised): from 2.2 min (12 atoms, 128 k-points) to 20 min (24 atoms, 64 k-points) on 16 vCPUs (Intel Xeon), summing to 3.9 h.", "PBEsol+U single point, 9 runs (12 atoms, spin-polarised): from 15 s (32 k-points, light settings) to 88 s (200 k-points) on 4 vCPUs (Intel Xeon), summing to 6.0 min.", "PBEsol+U search for the lowest filling of the orbitals, 2 runs (12 atoms, 16 k-points, spin-polarised, light settings): 9 s to 1.7 min each on 4 vCPUs (Intel Xeon).", "PBEsol+U relaxation (12 atoms, 36 k-points, spin-polarised, 6 steps): 92 s on 4 vCPUs (Intel Xeon).", "PBEsol+U single point with band energies (12 atoms, 200 k-points, bands at 51 k-points, spin-polarised): 49 s on 16 vCPUs (Intel Xeon).", "PBEsol+U single point with band energies (12 atoms, 200 k-points, bands at 25 k-points, spin-polarised): 97 s on 4 vCPUs (Intel Xeon).", "PBEsol+U DFPT permittivity and Born charges with their ground state (12 atoms, 75 k-points, 144-point k-mesh for the field's response in a reduced basis, 384-point k-mesh for the sum of the electric susceptibility, spin-polarised): 4.1 min on 16 vCPUs (Intel Xeon).", "phonopy, phonon spectrum and thermal properties from given force constants (6 atoms): 2 s on 4 vCPUs (AMD EPYC).", "phonopy, phonon density of states from given force constants (6 atoms): 2 s on 4 vCPUs (AMD EPYC).", "phonopy, phonon dispersion from given force constants (6 atoms): 2 s on 4 vCPUs (AMD EPYC).", "Together these used 65 vCPU-hours."]}}